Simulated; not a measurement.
{"formula": "Na3NdAc2Se6", "space_group": "C2/m", "property": "effective masses", "method": {"name": "r²SCAN+rVV10 without spin–orbit coupling or phonons, as the bare bands' conductivity masses, averaged over each edge's carriers at 300 K", "program": "Our DFT code and BoltzTraP2 26.3.1", "known_error": "We have no test with 4f electrons in the core, and in our tests against HSE06 with spin–orbit coupling, r²SCAN's mean masses were 8% off for the electrons of 12 semiconductors and 13% off for the holes of nine, which were mostly too light."}, "notes": ["A carrier's mass is the harmonic mean over directions.", "The distance to the next band is the least at one k-point, among the states within 0.1 eV of the edge.", "Spin–orbit coupling on its heavy atoms can change the masses markedly.", "Real 4f levels, which are left out, can lie within the gap, and then take the place of a band edge.", "Coordinates of k are in the reciprocal axes of the conventional cell.", "The remaining notes are on the crystal's structure and ground state.", "Nd is calculated as trivalent, with its 4f electrons held in the core, so their moment and levels are left out. Its PAW file is pslibrary's, regenerated with an added f projector that was set by agreement with VASP.", "The gap in r²SCAN+rVV10 is usually too narrow, but the 4f levels that are left out, above all Pr's and Tb's, can really lie inside a wide gap, and make the real one narrower still.", "The ground state's values with spin–orbit coupling are our DFT code's without it, plus the changes that VASP finds in r²SCAN, since our DFT code can't add it with our PAW files that hold 4f electrons in the core."], "structure": {"cell": {"a": 18.757, "b": 4.405, "c": 8.57, "beta": 100.69}, "sites": [["Na", "2a", 0, 0, 0], ["Na", "4i", 0.3352, 0, 0.6683], ["Nd", "2c", 0, 0, 0.5], ["Ac", "4i", 0.3345, 0, 0.1721], ["Se", "4i", 0.1616, 0, 0.575], ["Se", "4i", 0.1662, 0, 0.0824], ["Se", "4i", 0.5011, 0, 0.2634]], "relaxed_in": "r²SCAN+rVV10", "starting_structure": "a calculated one from the Alexandria database"}, "values": {"electron_mass_mₑ": 0.54, "electron_masses_by_direction_mₑ": {"along b": 0.45, "at 6° from the normal to the ab plane": 0.54, "at 6° from a": 0.66}, "electron_density_of_states_mass_mₑ": 1.1, "effective_density_of_conduction_states_at_300_K_per_cm3": 2.7e+19, "conduction_bottom_at": "zone-boundary point k = (1, 0, 0)", "distance_to_the_next_conduction_band_eV": 0.45, "hole_mass_mₑ": 1.4, "hole_masses_by_direction_mₑ": {"at 21° from [10−1]": 0.75, "along b": 2.3, "at 20° from [101]": 2.4}, "hole_density_of_states_mass_mₑ": 3.5, "effective_density_of_valence_states_at_300_K_per_cm3": 1.6e+20, "valence_top_at": "near k = (0.03, 0.11, 0.02)", "distance_to_the_next_valence_band_eV": 0.05}, "ground_state": {"method": "r²SCAN+rVV10", "program": "our DFT code", "energy_above_hull_meV_per_atom": 7, "magnetic_order_without_4f_moments": "none"}, "run_times": {"this_property": ["Our DFT code, r²SCAN+rVV10 single point with band energies, 6 runs (12 atoms, 30 k-points): from 21 s (bands at 257 k-points) to 65 s (bands at 320 k-points) on 16 vCPUs, summing to 3.7 min.", "Our DFT code, r²SCAN+rVV10 single point with band energies (12 atoms, 30 k-points, bands at 1 k-point): 56 s on 4 vCPUs (Intel Xeon).", "BoltzTraP2, band interpolation and Boltzmann transport (12 atoms, 7 bands, 697 irreducible k-points): 35 s on 4 vCPUs (AMD EPYC).", "Together these used 66 vCPU-minutes."]}}